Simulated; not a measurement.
{"step": "Ta(N(CH3)2)5(NH2)* → Ta(N(CH3)2)5(NH)* + H*", "face": "ε-TaN(10-11)", "about": "Part of a network of reactions for the thermal atomic layer deposition of TaN on itself. The slab was cut from the crystal at rev-vdW-DF2's lattice (a = 5.210, c = 2.913 Å), and is 9.2 Å thick, with its lowest 58% of atoms held and N outermost. In rev-vdW-DF2 it had the lowest surface energy of 12 endings with the film's own formula, of 4 low-index faces that aren't polar, each in its smallest cell. In rev-vdW-DF2's tests of this slab with Cl, CO and an adatom, a finer k-mesh than the energies' moved an energy of adsorption by up to 0.02 eV (0.7%), a wider cell (where the site was the same) by 0.006 eV (0.3%), and more held layers by 0.03 eV (1.1%), where the percentages are of those energies' mean size. Vibrations are taken on a rigid slab, so by the reduced mass the stretch of a bond to one of its N, other than H's, can be a quarter or more too low. The film is taken to be this form of the crystal, though it may grow in another, or be amorphous.", "method": "Plane-wave PAW DFT in our DFT code. rev-vdW-DF2 made the structures and vibrations, from starts that learned potentials proposed, and r²SCAN+rVV10, optB88-vdW and RPBE are single points on those structures. optB88-vdW is close kin to rev-vdW-DF2, so their agreement shows little, and RPBE has no dispersion, so it binds large fragments too weakly. A star marks what is adsorbed. Each fragment is alone in its cell on a clean face, where a film that grows is crowded and rough. Energies are electronic, with no zero-point energy unless they say so. The slab is Ta84N84, with its lowest 98 atoms held, in a cell of 1.96 nm² by 27.5 Å, with a dipole correction. Its k-mesh is 2×2 shifted for structures and 2×2 shifted for energies, which are extrapolated from a Gaussian smearing of 0.2 eV. Each energy had a search for lower electronic states. rev-vdW-DF2's also tested for a magnet, and the other methods have spin only where it found one. Wavenumbers are with the slab held still, so by the reduced mass the stretch of a bond to one of its atoms is too low, by up to about half where that atom is much the lighter. Reactants and products are each at their lowest found, and apart, from runs that aren't among those timed here. Atoms count as bonded within 1.22 times the sum of their covalent radii plus 0.1 Å, and hollows of different stacking aren't told apart.", "search": "The learned potential PET-MAD began 18 scans and 40 guesses with the bonds half made, and refined the lowest, which it also tried at 24 other places. Another learned potential climbed from 32 copies of the lowest tops. DFT tried 2 of the lowest paths, and a lower one may exist. Moves between sites and conformers are taken to be faster than the step. One calculator jumped between all these structures, which is the likely cause of any warning on its trajectory's energy.", "known_errors": ["Against 15 barriers of small molecules on Ru, Rh, Ir and NiAl, derived from measurements (three are those of functionals that match molecular beams, one of them RPBE), the mean absolute error was 0.41 eV (46% of the mean size) in rev-vdW-DF2, 0.50 (55%) in r²SCAN+rVV10, 0.35 (39%) in optB88-vdW and 0.16 (18%) in RPBE. On average rev-vdW-DF2 put the 7 from the gas 0.56 eV (77%) too low, the 5 splittings on the surface 0.29 eV (31%) too low and the 3 recombinations 0.28 eV (22%) too high. In rev-vdW-DF2, 29 differences between them of over 0.2 eV (0.87 on average) were 58% off, and 86% had the right sign. So rev-vdW-DF2 missed our pass mark (0.2 eV and 25%, with differences under 50% off and 85% right in sign). RPBE met it. Trends between faces are barely tested. No measured case had a halogen, a precursor or a large ligand, or was on Mo or a silicide.", "In all 26 whole reactions that were checked against tabulated enthalpies (of metal halides, carbonyls and RuO₄), all four methods put the way from the gaseous precursor to the film too far uphill, by a mean 1.6 to 1.9 eV a molecule (47% to 57% of the mean size). Their spread doesn't show this error, and how it's shared among the steps is unknown.", "A random 162 steps were searched again on PET-MAD alone, about three times as hard and from another seed. In rev-vdW-DF2 its top was over 0.1 eV lower (about 14% of a typical barrier) in 24, and that much higher in 11. Only 10 of the lower ones were converged saddles that lead to the products, and those were at most 0.5 eV lower.", "As a test of the program alone, VASP made r²SCAN+rVV10 single points on the same structures for 1099 steps of smaller fragments without spin. Its barriers differed from our DFT code's by a mean 0.004 eV (0.6% of their mean size), and by at most 0.03."], "outcome": "The top is a saddle that was converged on DFT's forces, with a negative curvature along its mode. DFT relaxations from its two sides gave the structures before and after it. Those could stop at 0.05 eV/Å, so either may be a shelf and no true minimum.", "top_above_the_reactants_eV": {"rev-vdW-DF2": 0.85, "r²SCAN+rVV10": 0.91, "optB88-vdW": 0.87, "RPBE": 0.87, "range": "0.06 eV, 7% of their mean size (0.06 eV without RPBE)"}, "reaction_energy_eV": {"rev-vdW-DF2": -1.3, "r²SCAN+rVV10": -1.37, "optB88-vdW": -1.34, "RPBE": -1.2, "range": "0.17 eV, 13% of their mean size (0.07 eV without RPBE)", "signs": "agree"}, "rates": {"about": "By transition-state theory, at kT/h over the highest in free energy of the top and the two sides, with no tunnelling, diffusion or count of equivalent paths. Where two fragments meet, a constant is per site, and is to be multiplied by both coverages. The adsorbate's atoms vibrate harmonically on a rigid slab, with imaginary modes and those under 50 cm⁻¹ raised to that, which understates the entropy of what is loosely bound.", "°C": [200, 300, 400], "forward": {"rev-vdW-DF2_zero_point_change_to_the_top_eV": -0.11, "rev-vdW-DF2_prefactor_over_the_top_at_300_°C_per_s": "1.8e+12", "log10_rate_constant_per_s": {"rev-vdW-DF2": [4.4, 5.7, 6.7], "r²SCAN+rVV10": [3.6, 5.1, 6.2], "optB88-vdW": [4.1, 5.5, 6.5], "RPBE": [4.1, 5.5, 6.5], "range": [0.8, 0.6, 0.5], "range_without_RPBE": [0.8, 0.6, 0.5]}}, "backward": {"rev-vdW-DF2_zero_point_change_to_the_top_eV": 0.0, "rev-vdW-DF2_prefactor_over_the_top_at_300_°C_per_s": "7.6e+12", "log10_rate_constant_per_s": {"rev-vdW-DF2": [-9.9, -5.9, -3.1], "r²SCAN+rVV10": [-11.5, -7.2, -4.2], "optB88-vdW": [-10.7, -6.5, -3.6], "RPBE": [-9.2, -5.3, -2.6], "range": [2.3, 1.9, 1.6], "range_without_RPBE": [1.6, 1.3, 1.1]}}}, "in_rev-vdW-DF2": {"apart": {"Ta(N(CH3)2)5(NH2)*": "Ta to 1 N and 1 Ta; N to 1 Ta (×2); H to 1 Ta; N to 2 Ta", "Ta(N(CH3)2)5(NH)*": "Ta to 1 N and 2 Ta; C to 1 Ta; H to 1 Ta; N to 1 Ta (×2); N to 2 Ta", "H*": "H to 2 Ta"}, "along_the_path": {"before": {"eV_against_the_top_on_the_structures_mesh": -0.81, "parting_N47–H49_Å": 1.03, "bonded": "Ta to 1 N and 1 Ta; N to 1 Ta (×2); H to 1 Ta; N to 2 Ta"}, "top": {"eV_against_the_top_on_the_structures_mesh": 0.0, "parting_N47–H49_Å": 1.37, "bonded": "Ta to 1 N and 2 Ta; N to 1 Ta (×2); C to 1 Ta; H to 1 Ta (×2); N to 2 Ta"}, "after": {"eV_against_the_top_on_the_structures_mesh": -1.01, "parting_N47–H49_Å": 2.73, "bonded": "Ta to 1 N and 2 Ta; N to 1 Ta (×2); C to 1 Ta; H to 1 Ta; N to 2 Ta; H to 1 N"}}, "at_the_top": {"bonds_to_the_slab_Å": {"Ta1–N(s)": [2.61], "Ta1–Ta(s)": [3.25, 3.65], "N6–Ta(s)": [2.26], "C7–Ta(s)": [2.76], "H10–Ta(s)": [2.12], "N42–Ta(s)": [2.19], "N47–Ta(s)": [2.3, 2.33], "H49–Ta(s)": [2.04]}, "own_bonds_Å": {"Ta1–N6": 2.54, "C2–N6": 1.47, "N6–C7": 1.46, "C7–H10": 1.16, "Ta1–N15": 2.05, "C11–N15": 1.46, "N15–C16": 1.46, "Ta1–N24": 2.03, "C20–N24": 1.46, "N24–C25": 1.46, "Ta1–N33": 2.06, "C29–N33": 1.46, "N33–C34": 1.45, "Ta1–N42": 2.33, "C38–N42": 1.47, "N42–C43": 1.48, "Ta1–N47": 2.29}, "bader_charge_e": -0.71, "bader_charges_e": {"Ta1": 2.5, "C2": 0.32, "N6": -1.12, "C7": 0.24, "C11": 0.33, "N15": -1.1, "C16": 0.34, "C20": 0.33, "N24": -1.1, "C25": 0.31, "C29": 0.33, "N33": -1.08, "C34": 0.34, "C38": 0.29, "N42": -1.16, "C43": 0.3, "N47": -1.38}, "work_function_eV": {"clean": 4.27, "with_it": 3.38}, "d_band_centre_of_the_bonded_atoms_when_clean_eV": 0.9, "largest_move_of_a_slab_atom_Å": 0.17, "wavenumbers_cm-1": "1563i 40 53 66 78 93 99 121 129 134 152 163 173 191 201 211 219 228 231 240 245 255 265 275 279 286 295 298 311 322 327 333 341 342 352 357 363 385 397 407 416 420 427 446 483 490 497 521 528 537 551 601 707 830 900 911 927 931 951 1008 1013 1016 1020 1025 1027 1050 1056 1064 1070 1075 1090 1093 1099 1108 1109 1117 1118 1124 1128 1190 1195 1202 1211 1212 1292 1317 1369 1370 1374 1378 1380 1393 1399 1402 1403 1407 1409 1412 1414 1421 1426 1433 1434 1438 1442 1442 1448 1450 1454 1455 1461 1463 1470 1476 1543 1548 2325 2783 2815 2837 2853 2864 2865 2867 2874 2881 2892 2899 2903 2905 2915 2926 2926 2928 2944 2979 2988 2993 3010 3017 3039 3058 3060 3065 3071 3075 3247", "structure_Å": "Ta1 0.00 0.00 2.44; C2 2.83 1.88 1.92; H3 3.32 2.82 1.63; H4 3.47 1.03 1.57; H5 2.85 1.80 3.02; N6 1.47 1.79 1.40; C7 0.89 3.11 1.67; H8 0.90 3.38 2.73; H9 -0.14 3.19 1.29; H10 1.62 3.89 1.22; C11 2.99 -1.01 2.69; H12 3.92 -0.55 3.08; H13 3.05 -2.09 2.93; H14 3.00 -0.91 1.61; N15 1.82 -0.40 3.30; C16 2.14 -0.24 4.72; H17 2.90 0.55 4.85; H18 1.26 0.02 5.32; H19 2.57 -1.17 5.14; C20 -0.59 2.10 4.60; H21 0.12 1.45 5.11; H22 -0.14 3.11 4.53; H23 -1.49 2.21 5.23; N24 -0.93 1.60 3.27; C25 -1.95 2.49 2.72; H26 -2.13 2.31 1.65; H27 -1.67 3.55 2.85; H28 -2.91 2.35 3.26; C29 0.05 -2.27 4.56; H30 0.85 -2.57 3.87; H31 -0.70 -3.08 4.59; H32 0.47 -2.20 5.58; N33 -0.57 -1.01 4.15; C34 -1.66 -0.72 5.07; H35 -2.22 0.17 4.76; H36 -2.37 -1.57 5.14; H37 -1.27 -0.55 6.09; C38 -3.16 -0.43 2.02; H39 -4.02 -0.99 1.58; H40 -3.33 -0.43 3.11; H41 -3.18 0.59 1.64; N42 -1.90 -1.11 1.68; C43 -2.07 -2.49 2.17; H44 -1.17 -3.11 2.05; H45 -2.89 -2.99 1.63; H46 -2.32 -2.48 3.25; N47 0.61 -1.50 0.83; H48 0.26 -2.40 1.21; H49 1.88 -2.03 0.73; Ta(s) 1.12 1.32 -0.78; Ta(s) -1.27 -0.91 -0.41; N(s) -0.72 0.96 0.12; Ta(s) 0.83 4.75 -0.55; Ta(s) 1.48 -1.88 -1.27"}}, "notes": ["Whatever has over nine atoms other than H is in a wider cell than the rest. Each energy is taken against its own cell's clean slab."], "run_times": ["a search for a fragment's poses with the learned potential PET-MAD (217 atoms): 3,334 s on 16 vCPUs (AMD EPYC).", "a search for a step's saddles with the learned potential PET-MAD (217 atoms): 3,087 s on 16 vCPUs (Intel Xeon).", "rev-vdW-DF2 search for a saddle and its ends in our DFT code, with the learned potential PET-MAD choosing the steps (217 atoms): 4,862 s on 16 vCPUs (AMD EPYC).", "rev-vdW-DF2 relaxation of a slab in our DFT code (168 atoms): 202 s on 16 vCPUs (Intel Xeon).", "a run of our DFT code that needed more memory, 2 runs (168 to 217 atoms): 312 to 315 s each on 16 vCPUs (AMD EPYC).", "rev-vdW-DF2 single point on a slab in our DFT code, with a search for lower electronic states, 2 runs (168 to 217 atoms): 890 to 1,619 s each on 32 vCPUs (AMD EPYC, Intel Xeon).", "r²SCAN+rVV10 single point on a slab in our DFT code, with a search for lower electronic states, 2 runs (168 to 217 atoms): 838 to 1,000 s each on 16 vCPUs (Intel Xeon).", "optB88-vdW single point on a slab in our DFT code, with a search for lower electronic states, 2 runs (168 to 217 atoms): 496 to 512 s each on 16 vCPUs (Intel Xeon).", "RPBE single point on a slab in our DFT code, with a search for lower electronic states, 2 runs (168 to 217 atoms): 288 to 431 s each on 16 vCPUs (Intel Xeon).", "rev-vdW-DF2 single point on a slab in our DFT code, with a search for lower electronic states (168 atoms): 192 s on 16 vCPUs (AMD EPYC).", "searches for saddles and their ends with a learned potential, and not DFT (217 atoms): 36 s on one shared H100.", "rev-vdW-DF2 force constants of an adsorbate by finite differences in our DFT code, 9 runs (217 atoms): 3,142 to 12,575 s each on 16 vCPUs (AMD EPYC, Intel Xeon)."]}